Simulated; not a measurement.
{"formula": "Ba4Sb2O", "space_group": "I4/mmm", "property": "point defect", "of": {"defect": "Sb vacancy"}, "method": {"name": "r²SCAN+rVV10 supercell at one k-point, searched from several starting structures in PBEsol, corrected for its size, and set against HSE06's band edges", "program": "VASP 6.6.1, with our DFT code for the band edges and the permittivity, and pydefect 0.10.1 for the correction", "known_error": "Seven anion vacancies' levels were 0.6 eV from measured ones on average; formation energies were 0.5 eV off for Schottky and Frenkel pairs, nearly all in halides, and a like calculation of neutral oxygen vacancies was 0.8 eV off."}, "notes": ["The remaining notes are on the crystal's structure and ground state.", "Without spin–orbit coupling, a narrow gap in r²SCAN+rVV10 of a compound of Sb, Te, Hg or Tl can be too wide as well as too narrow.", "With spin–orbit coupling a gap in r²SCAN+rVV10 is usually too narrow, so it needn't be nearer the real one than the gap without."], "caution": "Some of these results are doubtful; see the notes after them.", "structure": {"cell": {"a": 5.247, "c": 18.236}, "sites": [["Ba", "4c", 0, 0.5, 0], ["Ba", "4e", 0, 0, 0.1704], ["Sb", "4e", 0, 0, 0.3623], ["O", "2a", 0, 0, 0]], "relaxed_in": "r²SCAN+rVV10", "starting_structure": "a calculated one from the Materials Project"}, "values": {"stable_charges": null, "transition_levels": null, "formation_energy_with_fermi_level_at_valence_band_top_eV": null, "formation_energy_with_fermi_level_in_mid_gap_eV": null}, "ground_state": {"method": "r²SCAN+rVV10", "program": "our DFT code", "energy_above_hull_meV_per_atom": 0, "magnetic_order": "none"}, "notes_on_the_results": {"notes": ["By its imaginary polar vibration the perfect crystal would distort at 0 K, and these numbers are for the undistorted form.", "Charges from +3 to +1 were calculated, in a supercell of 56 atoms whose images lie 10.5 Å apart. There, at one mean-value k-point, away from Γ, VASP relaxed six defect structures with PBEsol, and then, with r²SCAN+rVV10, the best at each charge that the defect held. A relaxation stops, often at its first step in the second functional, once it is predicted to gain under 4 meV more in the first or 8 meV in the second, and that gain is counted. One that runs out of steps may have up to 50 meV left. The size correction (after Kumagai and Oba) uses a static permittivity taken as 25 to over 200 by axis. In our DFT code's perturbation theory with r²SCAN a polar vibration is imaginary, at 81i cm⁻¹, so the crystal has no static permittivity of its own, and that vibration is taken as real and very soft.", "The band edges are HSE06's, by our DFT code, 1.2 eV apart. Aligned by the mean electrostatic potential, HSE06's valence-band top lies 0.20 eV below r²SCAN+rVV10's, and its conduction-band bottom 0.12 eV above r²SCAN+rVV10's, whose gap is 0.84 eV with the supercell's settings. These values leave out spin–orbit coupling, which narrows the ground state's gap by 0.19 eV. Unless it is said below, a deep level stays put while those edges move, so its depth changes by that edge's shift.", "The defect's levels aren't settled, since the perfect crystal itself gains by the distortion that the defect sets off.", "What follows is what came out all the same, and none of it is settled. Started from the distortion around one of the defect's states, the perfect supercell falls by 0.30 eV in PBEsol, and each state's energy may hold a gain of that kind. As the Fermi level rises through the gap, the defect's charge goes from +2 to +1, then 0. (+2/+1) lies 0.89 eV above the valence-band top and 0.27 eV below the conduction-band bottom. (+1/0) isn't settled: at a charge of 0, not every starting structure settled in the search for a distortion that traps its electron. It isn't known whether the defect can turn negative.", "At a charge of +2, with one unpaired electron, its 9 nearest Ba (at first 3.50 to 3.76 Å away) move about 0.1 Å outwards. At a charge of +1, its 9 nearest Ba (at first 3.50 to 3.76 Å away) move about 0.05 Å outwards.", "Formation energy, not settled: −0.48 eV with the Fermi level in mid-gap (−1.64 eV at the valence-band top and 0.40 eV or less at the conduction-band bottom), under the conditions of growth that favour the defect most, with a chemical potential, counted from the element at 0 K, of −3.50 eV for Sb, in equilibrium with elemental Ba and solid BaO from the Materials Project. Under the conditions that favour it least, it costs 2.99 eV more. Where the energy is below zero, the defect would form until it had moved the Fermi level.", "At a charge of +1 the defect can capture a hole from the valence-band top, which frees 0.89 eV. Its luminescence isn't settled, since its levels aren't, so these numbers are only for information. The atoms then move, by 7.7 amu^½ Å in mass-weighted distance, and give 0.35 eV to phonons, so the emission peaks at 0.54 eV. Of that relaxation, 0.11 eV is the correction for the cell's size, mostly for the ions' polarisation beyond it. The motion and its forces are only those within the cell. By the forces that set off that motion, the phonons' mean energy is 15 meV, and so the Huang–Rhys factor is 23. That makes the band 0.17 eV wide at half its height in the cold, and 0.32 eV at 300 K. The two states' parabolas cross 0.20 eV up, which is the classical barrier to capture without light. Any error in HSE06's gap passes into these energies.", "These further numbers aren't settled. With a calculated band mass of 0.23 free-electron masses, a hydrogen-like model would bind the electron at a charge of 0 by under 0.01 eV.", "Another form of this crystal is 4 meV per atom lower, so this one may be unstable to a distortion that this supercell can't hold."]}, "run_times": {"this_property": ["Our DFT code, r²SCAN single point, 2 runs (7 atoms): 7 s (36 k-points) and 10 s (147 k-points) on 4 vCPUs (AMD EPYC).", "Our DFT code, r²SCAN single point with band energies, 4 runs (7 atoms, 36 k-points): from 7 s (bands at 12 k-points) to 15 s (bands at 50 k-points) on 4 vCPUs (AMD EPYC), summing to 37 s.", "Our DFT code, HSE06 single point with band energies (7 atoms, 75 k-points, bands at 3 k-points): 43 s on 16 vCPUs (AMD EPYC).", "Our DFT code, r²SCAN single point with band energies (7 atoms, 72 k-points, bands at 4 k-points): 5 s on 4 vCPUs (AMD EPYC).", "Our DFT code, r²SCAN DFPT Γ-point phonons, permittivity and Born charges with their ground state (7 atoms, 100 k-points, 600-point k-mesh for the density and further k-points of its own for the field's response): 76 s on 16 vCPUs (Intel Xeon).", "pydefect, finite-size charge corrections, 11 runs: 2 to 3 s each on 4 vCPUs (AMD EPYC), summing to 24 s.", "Its runs, timed or not, include those on the perfect crystal, and any on an element, but not those behind its hull of competing phases."]}}